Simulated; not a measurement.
{"formula": "SrYNi2In4", "space_group": "Amm2", "property": "plasma frequency and Fermi velocity", "method": {"name": "r²SCAN", "program": "The DFT code and BoltzTraP2 26.3.1", "known_error": "In our tests on 28 metals, its plasma frequencies missed the measured ones by 13% in the median and were mostly too high, most of all in the magnets Fe and FeSn, at 1.7 and 2.6 times the measured."}, "notes": ["BoltzTraP2 interpolated the bands from 1313 irreducible k-points. The sums over the Fermi surface are at 300 K, without spin–orbit coupling. The plasma frequency is Drude's, unscreened. All electrons are taken to have one mean free path λ, which isn't calculated. Correlations that make electrons heavier are left out."], "values": {"plasma_frequency_eV": 3.73, "rms_fermi_velocity_1e5_m_per_s": 4.87, "resistivity_times_mean_free_path_1e-16_ohm_m2": 18.4, "lowest_plasma_frequency_eV": 3.46, "highest_plasma_frequency_eV": 4.19, "resistivity_times_mean_free_path_along_best_axis_1e-16_ohm_m2": 14.7, "resistivity_times_mean_free_path_along_worst_axis_1e-16_ohm_m2": 21.7}, "structure": {"cell": {"a": 7.54, "b": 4.331, "c": 10.699}, "sites": [["Sr", "2a", 0, 0, 0], ["Y", "2b", 0.5, 0, 0.1219], ["Ni", "2a", 0, 0, 0.2786], ["Ni", "2b", 0.5, 0, 0.8447], ["In", "4c", 0.2026, 0, 0.7124], ["In", "4c", 0.3069, 0, 0.4087]], "relaxed_in": "r²SCAN", "starting_structure": "a calculated one from the Open Quantum Materials Database"}, "ground_state": {"method": "r²SCAN", "program": "dft", "energy_above_hull_meV_per_atom": 72, "magnetic_order": "none"}, "notes_on_the_results": {"notes": ["The plasma frequency is 4.19 eV along b, 3.49 along c and 3.46 along a, with a root mean square of 3.73. On their own k-mesh, these sums have 0.49 states per eV and atom at the Fermi level.", "The resistivity times λ is 14.7 × 10⁻¹⁶ Ω m² along b, 20.5 along c and 21.7 along a, with a harmonic mean of 18.4."]}, "run_times": {"this_property": ["r²SCAN single point with band energies (8 atoms, 300 k-points, bands at 90 k-points): 61 s on 4 vCPUs (Intel Xeon).", "r²SCAN single point with band energies, 6 runs (8 atoms, 300 k-points): from 10 s (bands at 228 k-points) to 88 s (bands at 320 k-points) on 16 vCPUs, summing to 3.6 min.", "BoltzTraP2, band interpolation and Boltzmann transport, 4 runs (8 atoms): from 4 s (5 bands, 90 irreducible k-points) to 10 s (6 bands, 1,313 irreducible k-points) on 4 vCPUs (AMD EPYC), summing to 24 s.", "Together these used 64 vCPU-minutes."]}}